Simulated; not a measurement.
{"formula": "Mn2CrVSe6", "space_group": "R3", "property": "relaxed structure and formation energy", "method": {"name": "r²SCAN", "program": "dft", "known_error": "On magnetic metals in our tests, it missed measured formation enthalpies by 0.08 eV per atom and volumes by 2% on average. Its competing phases and elements may have used any of our builds. Put on one zero, their energies agreed within 0.13 meV per atom in nine of ten, but about one magnetic run in fifty ended in another state."}, "notes": ["A learned potential took the relaxation's first steps, and DFT finished it. No distortion of lower symmetry was looked for, except any that an order of spins or orbitals brings, so the crystal may be unstable against one.", "The hull is built from a list of measured and predicted phases of these elements, in the same method. Most of those were relaxed by a learned potential and then loosely by DFT, which in a few left the potential's cell as it was.", "In our tests the cohesive energies of 22 transition metals missed by 0.4 eV per atom on average, and a compound carries its elements' errors in proportion.", "The states at the Fermi level are averaged over about 0.1 eV.", "A label such as Mn1 counts that element's sites, in the structure's order.", "Our list of phases has no other structure of this formula, so none was compared.", "Without a U, r²SCAN can turn an insulating sulfide or selenide with moments into a metal, as r²SCAN did GaV₄S₈ in our tests, though most such metals had no gap in HSE06 either.", "r²SCAN can give a metal moments that are too large, or that the real one lacks, and can choose the wrong order."], "caution": "Some of these results are doubtful; see the notes after them.", "values": {"formation_energy_eV_per_atom": -0.816, "energy_above_hull_meV_per_atom": 49, "cohesive_energy_eV_per_atom": 3.79, "band_gap_eV": 0.0, "states_at_fermi_level_per_eV_per_atom": 0.4, "unenhanced_sommerfeld_coefficient_mJ_per_K2_per_mol_of_atoms": 0.94, "density_g_per_cm3": 5.55, "volume_Å3_per_atom": 20.55, "magnetic_order": "ferromagnetic", "kind_of_order_is_decided_in_this_method": true, "net_moment_μB_per_formula_unit": 13.0, "dimensions_of_bonding": 3, "is_polar": true, "nearest_neighbours_Å": {"V–Se": 2.53, "Cr–Se": 2.54, "Mn–Se": 2.55}, "neighbours": {"Mn1": "6 Se (3 at 2.55 and 3 at 2.59 Å) [MnSe₆ octahedron, angles 85 to 98°]", "Mn2": "6 Se (3 at 2.55 and 3 at 2.59 Å) [MnSe₆ octahedron, angles 85 to 99°]", "Cr": "6 Se (3 at 2.54 and 3 at 2.57 Å) [CrSe₆ octahedron, angles 85 to 98°]", "V": "6 Se (3 at 2.53 and 3 at 2.60 Å) [VSe₆ octahedron, angles 84 to 98°]", "Se1": "1 Cr at 2.54 Å, 2 Mn at 2.55 and 2.59 Å and 1 V at 2.60 Å", "Se2": "1 V at 2.53 Å, 2 Mn at 2.55 and 2.59 Å and 1 Cr at 2.57 Å"}, "shortest_distances_of_other_pairs_Å": {"Mn–Cr": 3.23, "Mn–V": 3.26}, "lowest_mixture_of_other_formulas": [{"formula": "MnCr2Se4", "space_group": "Fd-3m", "share_of_atoms": 0.35, "formation_energy_eV_per_atom": -0.9, "structure_is_by_analogy": true}, {"formula": "MnSe2", "space_group": "P-3m1", "share_of_atoms": 0.27, "formation_energy_eV_per_atom": -0.675, "structure_is_by_analogy": true}, {"formula": "V5Se8", "space_group": "C2/m", "share_of_atoms": 0.26, "formation_energy_eV_per_atom": -0.98, "structure_is_from": "the Materials Project"}, {"formula": "MnSe", "space_group": "F-43m", "share_of_atoms": 0.12, "formation_energy_eV_per_atom": -0.94, "structure_is_from": "the Materials Project"}], "energy_above_that_mixture_meV_per_atom": 49}, "structure": {"cell": {"a": 6.445, "c": 17.142}, "sites": [["Mn", "3a", 0, 0, 0], ["Mn", "3a", 0, 0, 0.5001], ["Cr", "3a", 0, 0, 0.1885], ["V", "3a", 0, 0, 0.6902], ["Se", "9b", -0.002, 0.686, 0.5947], ["Se", "9b", 0.0223, 0.353, 0.7618]], "relaxed_in": "r²SCAN", "before_relaxation": {"source": "a calculated one from the Alexandria database", "space_group": "R3", "cell": {"a": 6.453, "c": 17.125}, "sites": [["Mn", "3a", 0, 0, 0], ["Mn", "3a", 0, 0, 0.4996], ["Cr", "3a", 0, 0, 0.1876], ["V", "3a", 0, 0, 0.6885], ["Se", "9b", 0.0004, 0.6866, 0.5933], ["Se", "9b", 0.0204, 0.3518, 0.7604]]}}, "notes_on_the_results": {"notes": ["Through its 6 Se, Mn1 shares a face with 1 Cr, edges with 3 V, and corners with 6 Mn (Mn–Se–Mn 132°) and 3 Cr. Through its 6 Se, Mn2 shares a face with 1 V, edges with 3 Cr, and corners with 6 Mn (Mn–Se–Mn 132°) and 3 V. Through its 6 Se, Cr shares a face with 1 Mn, edges with 3 Mn, and corners with 3 Mn and 6 V. Through its 6 Se, V shares a face with 1 Mn, edges with 3 Mn, and corners with 3 Mn and 6 Cr.", "The formation energy is relative to antiferromagnetic δ-Mn (lower in r²SCAN than its usual form), antiferromagnetic bcc Cr, bcc V and trigonal Se.", "The MnSe₂ in the mixture lies 46 meV per atom below a measured form, which is in space group Pa-3 (COD 1010097).", "The MnSe in the mixture lies 40 meV per atom below its usual form, which is in space group Fm-3m (COD 1541251).", "The Mn and V ions lie on a symmetry axis and, by a rough count from the net moment, may have their d level partly filled, and no run started from a Jahn–Teller distortion that alternates from ion to ion. So r²SCAN could have missed a gap that needs such a distortion, or an order of the orbitals or charges."]}, "run_times": {"relaxation_and_ground_state": ["The learned potential PET-OMat, first guess at the structure, which DFT may not use (10 atoms): 14 s on 4 vCPUs (AMD EPYC).", "r²SCAN single point (10 atoms, 4×4×4 k-mesh, spin-polarised): 25 s on 4 vCPUs (AMD EPYC).", "r²SCAN single point, 34 runs (spin-polarised): from 10 s (10 atoms, 6×6×6 k-mesh, light settings) to 60 s (20 atoms, 108 k-points, light settings) on 16 vCPUs (AMD EPYC), summing to 18 min.", "r²SCAN relaxation, 2 runs (10 atoms, 6×6×6 k-mesh, spin-polarised): 30 s (6 steps) and 30 s (5 steps) on 16 vCPUs (AMD EPYC).", "r²SCAN single point with band energies, 2 runs (10 atoms, 448 k-points, spin-polarised): 32 s (bands at 33 k-points) and 53 s (bands at 172 k-points) on 16 vCPUs (AMD EPYC).", "Together these used 5.5 vCPU-hours."]}}